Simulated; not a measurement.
{"property": "adsorption energy", "adsorbate": "Hacac", "adsorbate_name": "acetylacetone (enol)", "adsorbate_formula": "C5H8O2", "surface": "bare amorphous HfO₂", "series": ["Adsorption of Hacac on bare HfO₂, changing its form and face", "Adsorption of Hacac on amorphous HfO₂, changing how the surface is ended"], "definition": "The energy of the slab with one adsorbate, less those of the relaxed clean slab and the free adsorbate, so that a negative one means binding. It has no zero-point, thermal or spin–orbit term.", "method": "Plane-wave PAW DFT, with a dipole correction and Gaussian smearing of 0.01 eV, extrapolated to none. r²SCAN+rVV10 relaxed the slabs at a cutoff of 570 eV with the Γ point. rev-vdW-DF2, RPBE-D3, HSE06-D3 and ωB97M-V are self-consistent single points on those structures, at 510 eV (570 for ωB97M-V). D3 is the dftd3 library's, with zero damping for RPBE and Becke–Johnson damping for HSE06. The free adsorbate is in a box, at Γ, relaxed from a conformer that the learned potential OrbMol chose. The DFT code's cutoffs are the middle of a smooth edge, and its single points have its search for lower electronic states. The slab's runs have no spin, and that with the adsorbate was tested for a magnetic state.", "slab": "The slab was cut from a glass that the learned potential PET-MAD-S 1.6 quenched from the melt, and that r²SCAN+rVV10 relaxed to zero stress. Its lower part is held, and carries three split water molecules. That potential placed the water, and annealed the slab, and r²SCAN+rVV10 then chose among several forms. Its cell has 59 O, 28 Hf and 6 H, and one adsorbate on one side, which is 0.84 per nm².", "search": "The learned potential PET-MAD with D3 and another learned potential proposed poses from 240 starts and 48 further moves. DFT took a few steps in 14 trials, and went on to relax 5. The search was for the whole molecule, and didn't look for its reactions, whose products may lie much lower. One of DFT's starts was a structure from a separate study on the same slab. Starts were put in contact, so a barrier may lie between the gas and a structure here.", "known_errors": "Against 25 measured energies of small molecules on bare MgO, TiO₂ and ZnO, r²SCAN+rVV10 passed our check. It missed them by 0.12 eV on average (20% of their mean), always binding too strongly, and changes between like cases by 0.08 eV (23%). The other methods' errors in the energies were 9% in rev-vdW-DF2, 17% in RPBE-D3, 24% in HSE06-D3 and 19% in ωB97M-V. None of those faces was a glass, so this case counts as unchecked. In 76 adsorptions of molecules on silicon and, less often, its oxide and nitride, mostly weak ones, the mean differences from our values corrected to CCSD(T) were 8% (0.05 eV) for r²SCAN+rVV10, 10% for rev-vdW-DF2, 12% for ωB97M-V, 15% for RPBE-D3 and 17% for HSE06-D3. In 70 random cases, two searches that were at least as thorough as this one differed by over 0.05 eV in five (by up to 1.2 eV, or about 50%), and in a sixth only one of them found a minimum with the molecule whole. So a lower structure is missed in a few per cent or more. In 25 cases, 1.3 to 2 times the area moved the energy by 0.02 eV on average (1%), and 0.19 at most. In 27 cases on nine crystalline faces, a slab half as thick again moved it by 0.01 eV on average (1%) and 0.08 at most, but on rutile TiO₂(110) the thickness moved it by up to 0.3 eV (12%). ", "notes": ["This is one patch of 1.2 nm² of one glass, whose sites differ from each other and from other patches'."], "adsorption_energy_eV": {"r²SCAN+rVV10": -2.39, "rev-vdW-DF2": -1.97, "RPBE-D3": -1.62, "HSE06-D3": -2.49, "ωB97M-V": -2.64}, "agreement": "The 5 functionals agree on the sign. They span 1.02 eV, or 43% of r²SCAN+rVV10's value.", "lower_product_from_another_start": {"about": "So in r²SCAN+rVV10 the whole adsorbate is at best metastable. The barrier to this wasn't calculated and may be high, and other products may lie lower.", "binding": "It is split into C5H7O2 (bonded to the surface's Hf) and H (bonded to the surface's O). Within the adsorbate 1 O–H bond opened.", "energy_from_the_same_zero_eV": {"r²SCAN+rVV10": -3.16, "rev-vdW-DF2": -2.71, "RPBE-D3": -2.36, "HSE06-D3": -3.19, "ωB97M-V": -3.32}}, "log10_of_the_desorption_rate_per_s": {"about": "Only an estimate, which takes the binding energy for the barrier. Its prefactor of 1e16 per second is assumed, and could be off by two or three powers of ten. Each 0.1 eV of error in the energy is about another, and r²SCAN+rVV10 mostly binds too strongly, so the true rate is probably higher, and may lie outside the range. A reaction may come first.", "150 °C": {"r²SCAN+rVV10": -12, "range_over_the_functionals": [-15, -3]}, "300 °C": {"r²SCAN+rVV10": -5, "range_over_the_functionals": [-7, 2]}}, "in_r²SCAN+rVV10": {"geometry": {"about": "A bond here is a distance within 0.4 Å of the sum of two covalent radii, or 0.3 Å with H.", "binding": "2 of its O are each bonded to 1 Hf of the surface; 1 of its C is bonded to 1 O of the surface.", "bonds_to_the_surface": {"adsorbate O (which had bonds to 1 C) to surface Hf (which had bonds to 6 O)": {"ang": [2.03], "bond_index_ICOBI": [0.72]}, "adsorbate O (which had bonds to 1 C and 1 H) to surface Hf (which had bonds to 5 O)": {"ang": [2.31], "bond_index_ICOBI": [0.32]}, "adsorbate C (which had bonds to 2 C and 1 O) to surface O (which had bonds to 2 Hf)": {"ang": [1.42], "bond_index_ICOBI": [0.92]}}, "height_of_its_lowest_O_over_the_outermost_O_ang": -0.08, "its_most_changed_bonds_free_and_adsorbed_ang": {"C–O": [[1.312, 1.478], [1.254, 1.335]], "C–C": [[1.376, 1.492], [1.426, 1.349], [1.486, 1.51], [1.501, 1.498]], "O–H": [[1.036, 0.97]]}, "largest_move_in_the_slab_but_for_H_ang": {"O": 0.49}, "shortest_distance_to_its_periodic_images_ang": 6.13}, "parts_of_the_energy_eV": {"straining_the_slab": 1.59, "straining_the_adsorbate": 3.03, "between_its_periodic_images_without_the_slab": 0.0, "joining_the_two_in_those_shapes": -7.01}, "rVV10's_term_within_the_whole_eV": -0.53, "bader_charges_e": {"net_on_the_adsorbate's_atoms": -0.1, "at_its_closest_bonds_before_and_after": {"adsorbate O (which had bonds to 1 C)": [-1.2, -1.28], "surface Hf (which had bonds to 6 O)": [2.65, 2.69], "adsorbate O (which had bonds to 1 C and 1 H)": [-1.2, -1.14], "surface Hf (which had bonds to 5 O)": [2.66, 2.69]}}, "dipole_of_the_free_adsorbate_debye": 3.12, "shift_of_the_vacuum_level_on_adsorption_eV": -0.44, "other_relaxed_structures": [{"binding": "2 of its O are each bonded to 1 Hf of the surface; 1 of its C is bonded to 1 O of the surface.", "closest_bonds": ["adsorbate O (which had bonds to 1 C) to surface Hf (which had bonds to 5 O), 1.96 Å", "adsorbate O (which had bonds to 1 C and 1 H) to surface Hf (which had bonds to 5 O), 2.31 Å"], "energy_from_the_same_zero_eV": -2.34}], "structure": {"about": "In Å, from the slab's nearest atom, with z along the outward normal.", "cell_ang": [[11.045, 0.0, 0.0], [-0.301, 10.819, 0.0], [0.0, 0.0, 32.0]], "adsorbate": ["C -3.56 2.32 1.46", "C -2.16 1.87 1.20", "O -1.42 2.74 0.51", "C -1.69 0.68 1.63", "C -0.33 0.14 1.37", "C -0.08 -1.17 2.08", "O 0.73 1.07 1.79", "H -4.10 2.44 0.50", "H -3.56 3.31 1.93", "H -4.12 1.62 2.07", "H -2.36 0.05 2.19", "H -0.20 -1.04 3.16", "H -0.79 -1.91 1.72", "H 0.94 -1.51 1.88", "H 0.36 1.95 1.97"], "nearest_atoms_of_the_slab": ["O 0.00 0.00 0.00", "Hf -1.55 3.32 -1.43", "O 1.48 3.28 0.59", "Hf 1.64 1.48 -0.30", "O -1.86 1.30 -1.69", "O -2.04 -2.13 -0.74", "O -2.42 5.18 -0.88", "O 0.36 3.27 -1.91", "O -3.49 3.26 -2.40", "O 3.26 0.41 0.04", "O -4.45 -0.19 -1.21", "O -5.71 1.82 -2.26", "Hf -0.78 -0.49 -1.91", "Hf -3.73 1.19 -2.66", "Hf -1.09 -3.83 -1.34", "O 1.03 0.53 -2.09", "O 0.17 5.85 -0.90", "Hf -6.49 0.14 -1.37", "Hf -4.05 5.28 -2.07", "Hf 1.71 4.58 -0.83"]}}, "orbital_levels_from_the_vacuum_eV": {"about": "A thin slab's edges differ from a thick crystal's, and may be those of either face. An empty level within 1.2 eV of the vacuum is left out.", "r²SCAN+rVV10": {"clean_slab_over_the_whole_zone": {"highest_filled": -7.07, "lowest_empty": -2.8}, "free_adsorbate": {"highest_filled": -6.14, "lowest_empty": -2.11}, "with_the_adsorbate_on_the_mesh": {"highest_filled": -5.85, "lowest_empty": -2.4, "shares_of_those_on_the_adsorbate": [0.9, 0.04]}}, "HSE06": {"clean_slab_over_the_whole_zone": {"highest_filled": -7.76, "lowest_empty": -2.43}, "free_adsorbate": {"highest_filled": -6.67, "lowest_empty": -1.78}, "with_the_adsorbate_on_the_mesh": {"highest_filled": -6.36, "lowest_empty": -2.04, "shares_of_those_on_the_adsorbate": [0.91, 0.05]}}}, "runs_below": "They are those on the slab with its adsorbate, and any that ran out of memory. The references' had like inputs, and are left out with their warnings. The first steps were stopped after six on purpose, which the DFT code can call a failure.", "run_times": ["relaxations with a learned potential, and not DFT (108 atoms): 29 s on one shared H100.", "search for poses with the learned potential PET-MAD-S 1.6.0 and D3 (108 atoms): 1,012 s on 16 vCPUs (Intel Xeon).", "r²SCAN+rVV10 first steps from several poses in the DFT code, 4 runs (108 atoms): 184 to 754 s each on 8 vCPUs (AMD EPYC, Intel Xeon).", "r²SCAN+rVV10 relaxation, 5 runs (108 atoms): 125 to 470 s each on 8 vCPUs (AMD EPYC, AMD EPYC 9755, Intel Xeon).", "r²SCAN+rVV10 single point, 3 runs (108 atoms): 424 to 569 s each on 8 vCPUs (AMD EPYC, AMD EPYC 9755).", "rev-vdW-DF2 and RPBE single points, 2 runs (108 atoms): 88 to 91 s each on 8 vCPUs (AMD EPYC, AMD EPYC 9755).", "HSE06 single point, 2 runs (108 atoms): 602 to 1,240 s each on 8 vCPUs (AMD EPYC, AMD EPYC 9755).", "run in the DFT code that needed more memory, 2 runs: 1,431 to 2,360 s each on 8 vCPUs (AMD EPYC 9755, Intel Xeon).", "ωB97M-V single point, 2 runs (108 atoms): 2,467 to 2,468 s each on 16 vCPUs (AMD EPYC 9755, Intel Xeon)."]}